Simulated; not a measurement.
{"formula": "Cs3Pu3SbS8", "space_group": "R-3m", "property": "magnetic ground state among collinear orders", "method": {"name": "r²SCAN+rVV10", "program": "dft", "known_error": "On compounds of Ce, Yb and the actinides in our tests, it told rightly whether a magnet has a net moment or is an antiferromagnet in 29 of 41, and gave moments to 30 of 43 that have no magnetic order."}, "notes": ["The moments are spins alone, and a site's is that within a sphere whose radius is about 0.4 of its atom's shortest bond.", "A label such as S1 counts that element's sites, in the structure's order.", "The values with spin–orbit coupling rest on a further run, with no atom moved and the spins started along c. All the others leave it out. A small change in an actinide's spin doesn't show that the coupling matters little.", "The polarisation is averaged over about 0.1 eV.", "A partly filled 5f shell has several states in r²SCAN, and a calculation can end in one that is up to 0.1 eV per atom above the lowest, with another gap and another ranking of the magnetic orders.", "The moments on plutonium are the spins alone, without the orbital moment, which opposes the spin and is usually as large or larger. The real moments on plutonium, and their order, may be quite different, or they may vanish. With five 5f electrons plutonium's real moment is about 1 μB at most, and with six it is zero, so a larger spin here doesn't mean a larger real moment.", "r²SCAN+rVV10 can give a metal moments that are too large, or that the real one lacks, and can choose the wrong order."], "caution": "Some of these results are doubtful; see the notes after them.", "values": {"magnetic_order": "ferromagnetic", "kind_of_order_is_decided_in_this_method": false, "net_moment_μB_per_formula_unit": 14.0, "magnetisation_T": 0.35, "site_moments_μB": {"Pu": 4.51, "S1": -0.08, "S2": -0.07}, "spin_polarisation_at_fermi_level_percent": 100, "whole_band_gap_of_the_insulating_spin_eV": 2.22, "with_spin_orbit": {"sizes_of_spin_moments_μB": {"Pu": 4.32}, "net_spin_moment_μB_per_formula_unit": 13.54}, "without_it_on_the_same_k_points": {"sizes_of_spin_moments_μB": {"Pu": 4.51}, "net_spin_moment_μB_per_formula_unit": 14.0}, "list_of_orders": [{"order": "parallel spins", "energy_meV_per_magnetic_atom": 0}, {"order": "spins opposed in none of the Pu–Pu pairs at 4.09 Å and all at 8.40 Å", "energy_meV_per_magnetic_atom": 0.0}, {"order": "spins opposed in 1/3 of the Pu–Pu pairs at 4.09 Å and 5/6 at 8.40 Å", "energy_meV_per_magnetic_atom": 22}, {"order": "spins opposed in 1/3 of the Pu–Pu pairs at 4.09 Å and 2/3 at 8.40 Å", "energy_meV_per_magnetic_atom": 22}]}, "structure": {"cell": {"a": 8.18, "c": 24.177}, "sites": [["Cs", "9d", 0.5, 0, 0.5], ["Pu", "9e", 0.5, 0, 0], ["Sb", "3a", 0, 0, 0], ["S", "6c", 0, 0, 0.2723], ["S", "18h", 0.1671, 0.8329, 0.6075]], "relaxed_in": "r²SCAN+rVV10", "starting_structure": "a calculated one from the Alexandria database"}, "ground_state": {"method": "r²SCAN+rVV10", "program": "dft", "energy_above_hull_meV_per_atom": 23}, "notes_on_the_results": {"notes": ["By their coarse meshes of k-points, the list's energies can be several meV off.", "The magnetic order is undecided, since the lowest states are too close to rank with confidence. One of them has opposed spins and no net moment, and the values are for another.", "This is the lowest state found from six collinear starts. The list's distances and energies, per Pu, are from rougher runs with fewer k-points, on the structure relaxed from parallel spins. With the full k-points, and relaxed only where that promised a gain, the best other state lies within 0.1 meV per Pu of it. The list leaves out further states, from +38 up.", "The ground state's Fermi level lies less than 0.1 eV below a gap of about 0.4 eV, with 1 hole between them for every 15 atoms. It is a half-metal, with its gap in the minority spin. r²SCAN puts the filled 5f levels of plutonium too high and the empty ones too low, which can close a gap, and then makes its magnetic order and spin polarisation unreliable."]}}